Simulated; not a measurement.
{"formula": "Ta3VMo4", "space_group": "P4/mmm", "property": "orbital make-up of the electronic states", "method": {"name": "r²SCAN, with Löwdin's projections of the states", "program": "our DFT code", "known_error": "In our tests on 61 crystals, our DFT code and VASP agreed within 0.05 eV on a centre and 1 point on a share nine times in ten, but another choice of orbitals often changes a share by 10 to 60% of itself, and typically moves a centre by 0.1 eV, or by 0.3 for an early metal's d and 0.7 for a metal's p."}, "notes": ["Our DFT code projects the states on free atoms' orbitals, made orthogonal by Löwdin's method, and our own script averages over energy, so counts and shares are approximate.", "A shell's centre is the mean energy of the middle 80% of its filled states, over all its element's atoms, and its marks are the means around their 10% and 90% points. Its count includes its share of the bonds, so a formally empty shell has one too.", "Energies are from the Fermi level, and states are counted down to −17 eV. A shell may have gaps between its marks, so its centre is a mean and needn't be a level. Weight in a distant band can pull a mark far out, and the centre too.", "Densities of states are of both spins, and are converged to about 5%, except beside narrow peaks and in dips. Those at the Fermi level are averaged over about 0.1 eV, so beside a steep edge they take in its tail.", "The rest of the states lies in shells that aren't named, such as most elements' outer s, or in no orbital, as between the atoms. Most metals' empty p shells aren't projected on, so their neighbours' counts and shares take in part of that weight.", "These states are calculated without spin–orbit coupling, which would split Ta 5d."], "structure": {"cell": {"a": 3.182, "c": 12.708}, "sites": [["Ta", "1a", 0, 0, 0], ["Ta", "2g", 0, 0, 0.2543], ["V", "1b", 0, 0, 0.5], ["Mo", "2h", 0.5, 0.5, 0.1277], ["Mo", "2h", 0.5, 0.5, 0.3825]], "relaxed_in": "r²SCAN", "starting_structure": "a calculated one from the Alexandria database"}, "values": {"filled_shells": {"Ta 5d": {"electrons_per_atom": 3.9, "centre_eV": -2.11, "lower_mark_eV": -4.0, "upper_mark_eV": -0.5}, "V 3d": {"electrons_per_atom": 3.8, "centre_eV": -1.43, "lower_mark_eV": -3.2, "upper_mark_eV": -0.3}, "Mo 4d": {"electrons_per_atom": 5.3, "centre_eV": -2.0, "lower_mark_eV": -3.9, "upper_mark_eV": -0.5}}, "states_at_the_fermi_level_per_eV_per_atom": 0.65, "mean_states_per_eV_per_atom_in_ranges_from_the_fermi_level": {"−1.5 to 0 eV": 1.34, "−0.3 to 0 eV": 0.97, "0 to 0.3 eV": 0.53, "0 to 1.5 eV": 0.44}, "shares_at_the_fermi_level_percent": {"Mo 4d": 46, "Ta 5d": 21, "V 3d": 14, "the rest": 18}, "states_at_the_fermi_level_per_eV_per_atom_of_its_element": {"Ta 5d": 0.37, "V 3d": 0.72, "Mo 4d": 0.6}}, "ground_state": {"method": "r²SCAN", "program": "our DFT code", "energy_above_hull_meV_per_atom": 34, "magnetic_order": "none"}, "notes_on_the_results": {"notes": ["Within 1.5 eV of the Fermi level the density of states, per eV and atom and averaged over about 0.1 eV, is highest (1.82) at −0.65 eV. It stays above half of that from −2.38 to −0.12 eV, which reaches beyond those 1.5 eV. Within 1.5 eV of the Fermi level it is lowest (0.31) at +1.25 eV."]}, "run_times": {"this_property": ["Our DFT code, r²SCAN single point with density of states (8 atoms, 363 k-points, 2,646-point k-mesh for the density of states): 15 s on 16 vCPUs (AMD EPYC)."]}}